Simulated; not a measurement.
{"formula": "Pb2YAlS5", "space_group": "Cmc2_1", "property": "relaxed structure and formation energy", "method": {"name": "r²SCAN", "program": "dft", "known_error": "On compounds other than oxides and halides in our tests, it missed measured formation enthalpies by 0.06 eV per atom and volumes by 1.6% on average. Its competing phases and elements may have used any of our builds. Put on one zero, their energies agreed within 0.13 meV per atom in nine of ten, but about one magnetic run in fifty ended in another state."}, "notes": ["A learned potential took the relaxation's first steps, and DFT finished it. No distortion of lower symmetry was looked for, except any that an order of spins or orbitals brings, so the crystal may be unstable against one.", "The values with spin–orbit coupling rest on a further run, with no atom moved. All the others leave it out. In our tests on four compounds of Pb, formation energies lay 0.12 eV per atom below measured enthalpies on average without the coupling, and 0.03 below with it.", "The hull is built from a list of measured and predicted phases of these elements, in the same method. Most of those were relaxed by a learned potential and then loosely by DFT, which in a few left the potential's cell as it was.", "In our tests the cohesive energies of 22 transition metals missed by 0.4 eV per atom on average, and a compound carries its elements' errors in proportion.", "Without spin–orbit coupling, which lowers free atoms of Tl, Pb, Bi and Po, the cohesive energy is too high.", "A label such as Pb1 counts that element's sites, in the structure's order.", "Our list of phases has no other structure of this formula, so none was compared.", "The gap in r²SCAN is typically 20 to 30% too narrow, by our tests.", "With spin–orbit coupling a gap in r²SCAN is usually too narrow, so it needn't be nearer the real one than the gap without."], "values": {"formation_energy_eV_per_atom": -1.32, "energy_above_hull_meV_per_atom": 13, "cohesive_energy_eV_per_atom": 4.44, "band_gap_eV": 2.18, "gap_is_direct": false, "least_direct_gap_eV": 2.45, "density_g_per_cm3": 5.22, "volume_Å3_per_atom": 24.42, "magnetic_order": "none", "formation_energy_with_spin_orbit_eV_per_atom": -1.265, "band_gap_with_spin_orbit_eV": 1.55, "least_direct_gap_with_spin_orbit_eV": 1.87, "dimensions_of_bonding": 3, "is_polar": true, "nearest_neighbours_Å": {"Al–S": 2.21, "Y–S": 2.68, "Pb–S": 2.79}, "neighbours": {"Pb1": "6 S (2 at 2.83, 2 at 3.10 and 2 at 3.15 Å) [PbS₆ trigonal prism; 1 more S at 3.58 Å]", "Pb2": "3 S (2 at 2.79 and 1 at 2.90 Å) [PbS₃ trigonal pyramid; 5 more S at 3.44 to 3.50 Å]", "Y": "6 S at 2.68 to 2.85 Å [YS₆ octahedron, angles 81 to 95°]", "Al": "4 S (1 at 2.21, 1 at 2.27 and 2 at 2.33 Å) [AlS₄ tetrahedron, angles 104 to 114°]", "S1": "2 Al at 2.33 Å (114° apart) and 1 Y at 2.85 Å", "S2": "2 Y at 2.71 Å and 3 Pb (1 at 2.90 and 2 at 3.10 Å)", "S3": "1 Al at 2.27 Å and 2 Y at 2.74 Å", "S4": "1 Y at 2.68 Å and 4 Pb (2 at 2.79 and 2 at 3.15 Å)", "S5": "1 Al at 2.21 Å and 2 Pb at 2.83 Å"}, "shortest_distances_of_other_pairs_Å": {"Y–Al": 3.49, "Pb–Al": 3.87, "Pb–Pb": 3.9, "Y–Y": 3.9, "Al–Al": 3.9}, "lowest_mixture_of_other_formulas": [{"formula": "PbAl2S4", "space_group": "Fddd", "share_of_atoms": 0.389, "formation_energy_eV_per_atom": -1.135, "structure_is_by_analogy": true}, {"formula": "PbS", "space_group": "Fm-3m", "share_of_atoms": 0.333, "formation_energy_eV_per_atom": -0.666, "structure_is_from": "the Materials Project"}, {"formula": "Y2S3", "space_group": "Ia-3", "share_of_atoms": 0.278, "formation_energy_eV_per_atom": -2.408, "structure_is_by_analogy": true}], "energy_above_that_mixture_meV_per_atom": 13}, "structure": {"cell": {"a": 3.904, "b": 17.616, "c": 12.782}, "sites": [["Pb", "4a", 0, 0.122, 0], ["Pb", "4a", 0, 0.13, 0.343], ["Y", "4a", 0, 0.1991, 0.7035], ["Al", "4a", 0, 0.4465, 0.0984], ["S", "4a", 0, 0.0376, 0.6955], ["S", "4a", 0, 0.2944, 0.3504], ["S", "4a", 0, 0.3214, 0.0556], ["S", "4a", 0, 0.3511, 0.6898], ["S", "4a", 0, 0.4889, 0.4502]], "relaxed_in": "r²SCAN", "before_relaxation": {"source": "a calculated one from the Alexandria database", "space_group": "Cmc2_1", "cell": {"a": 3.915, "b": 17.717, "c": 12.841}, "sites": [["Pb", "4a", 0, 0.1214, 0], ["Pb", "4a", 0, 0.1309, 0.3433], ["Y", "4a", 0, 0.199, 0.703], ["Al", "4a", 0, 0.446, 0.0981], ["S", "4a", 0, 0.0379, 0.6956], ["S", "4a", 0, 0.2952, 0.3499], ["S", "4a", 0, 0.3211, 0.0549], ["S", "4a", 0, 0.3507, 0.6887], ["S", "4a", 0, 0.4899, 0.4493]]}}, "notes_on_the_results": {"notes": ["Through its 6 S, Pb1 shares faces with 2 Pb, edges with 1 Pb and 1 Y, and corners with 4 Pb (Pb–S–Pb 120 to 163°), 4 Y and 2 Al. Through its 3 S, Pb2 shares edges with 1 Pb and 2 Y, and corners with 6 Pb (Pb–S–Pb 89 to 163°). Through its 6 S, Y shares edges with 3 Pb, 2 Y and 2 Al, and corners with 4 Pb. Through its 4 S, Al shares edges with 2 Y, and corners with 2 Pb and 2 Al (Al–S–Al 114°).", "The formation energy is relative to fcc Pb, hcp Y (ferromagnetic in r²SCAN, unlike the real metal; the moments lower that metal by about 40 meV per Y atom), fcc Al and orthorhombic S₈.", "The Y₂S₃ in the mixture lies 9 meV per atom below a measured form, which is in space group P2_1/m (COD 4030479).", "No moments survive from a start with parallel spins.", "The band gap is indirect, from a point near k = (0, 0.5, 0) to a point near k = (0.4, 0, 0). The least direct gap lies at the zone-boundary point k = (0, 1, 0). Here k is in the reciprocal axes of the conventional cell."]}, "run_times": {"relaxation_and_ground_state": ["The learned potential PET-MAD, first guess at the structure, which DFT may not use (18 atoms): 11 s on 4 vCPUs (AMD EPYC).", "r²SCAN single point, 2 runs (18 atoms): 18 s (20 k-points) and 24 s (24 k-points, spin-polarised) on 4 vCPUs (Intel Xeon).", "r²SCAN relaxation (18 atoms, 24 k-points, 9 steps): 40 s on 4 vCPUs (Intel Xeon).", "r²SCAN relaxation (18 atoms, 120 k-points, 2 steps): 7 s on 16 vCPUs (AMD EPYC).", "r²SCAN single point with band energies, 2 runs (18 atoms, 24 k-points): 19 s (bands at 49 k-points) and 23 s (bands at 39 k-points) on 16 vCPUs (Intel Xeon).", "r²SCAN+SOC single point with band energies, 2 runs (18 atoms, 20 k-points): 28 s (with a search for the band edges over many further k-points) and 37 s (bands at 14 k-points) on 16 vCPUs (Intel Xeon).", "Together these used 37 vCPU-minutes."]}}